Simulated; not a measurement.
{"film": "amorphous Ga–Zn oxide (Ga:Zn = 1:5)", "defect": "one added O", "series": "Added O atoms in amorphous Ga–Zn oxide (Ga:Zn = 1:5), from site to site", "method": "Plane-wave PAW DFT in our DFT code, at the one k-point (¼, ¼, ¼) and at the film's own fixed lattice. r²SCAN found the structures, with the middle of a smooth cutoff at 330 eV in the searches and then at 540 eV. HSE06, DD-PBE0 and HISS are single points at those structures, at 510 eV. DD-PBE0 has 1/ε∞ = 0.288 of exact exchange, by the film's calculated ε∞, and HISS is a double range-separated hybrid. An even number of electrons was relaxed without spin, and then tested for a lower magnetic state in r²SCAN, but in the hybrids only at a peroxide's saddles with a narrow gap. \"HSE06, relaxed\" is no single point, but has each structure converged again in HSE06. At each charge DFT relaxed starting structures about the site. Where a first round of those gave a form of the wanted sort, with an even number of electrons, a learned potential proposed more. The lowest form of that sort was taken, which needn't be the lowest in the cell. Where hops were searched, it then settled, step by step, into any lower minimum that it reaches with its charge kept, either over less than 0.2 eV or, if that minimum is no hop away, by a way no higher than its lowest hop. The film wasn't annealed about it. At −2 the added O is an oxide ion like the rest, and is taken to be the one that is left over when all O are matched to the perfect film's sites by the least movement. At 0 two O are bonded, as a peroxide. The first starts lay within about 3.5 Å of the chosen O, and were followed wherever they relaxed to. The charge −1, which has one hole within 4.2 Å of the added O, was searched from their forms. A single hole counts as trapped if two atoms have at least 0.45 of its spin in r²SCAN, by Hirshfeld's moments. r²SCAN tends to spread a hole, and to distort the film too little about it. It may find none where a hybrid would, and the hybrids' single points may bind one too weakly. That, or a missed form, would make the correlation energy U too low. So a hole was also relaxed in HSE06 directly, with the metals pushed back from one O near the defect, and the spin set there. It began from r²SCAN's lowest minimum, or from the form with no hole, and r²SCAN's starts may include its result. In \"HSE06, relaxed\", levels and comparisons between sites take the lower of the two forms, unless that hole went over 4.2 Å away. Where it's over 0.1 eV the lower, those comparisons leave out the other methods' values that involve this charge, as a film's means always do. They leave out those values in every method where HSE06's hole didn't stay at the defect, and r²SCAN's lies over 0.2 eV above one that spread or went elsewhere. A formation energy has the Fermi level at the same method's conduction edge, counts O from ½O₂ at rest, and has Kumagai and Oba's correction for a charge's images. A level (q/q′) is the Fermi level at which those charges' lowest forms tie. Unless they say otherwise, levels are counted from the same method's conduction edge in the perfect cell, with its atoms at rest, so a positive one is in the band. The valence edge is that cell's highest filled level, and a level under it means that the holes would rather be in the band. Two charges' forms may lie at different places, and what is calculated from both then includes the energy of that move. The edges are from a 2×2×2 mesh through Γ. Electrons that spread over more than a quarter of the atoms are the band's, and give no value. Atoms' charges and spins, lengths and harmonic wavenumbers are r²SCAN's, the last with all but the defect's own atoms held. A free energy adds the ideal gases, those atoms' modes and an O₂'s spin states, less the chosen O's three modes for each O of the film that those atoms include or replace, and no other change in the film's vibrations or edges. To see whether the glass itself had relaxed, each of r²SCAN's forms was undone and relaxed, which can miss a gain. A form one hop away wasn't, and may include one. It's the end of a hop that was recorded, and others may end lower. In, Ga and Zn count as bonded to O, F or N within 2.65, 2.35 and 2.5 Å, and to Cl within 0.35 more. Two anions are bonded within 2.1 Å, or 2.3 with Cl. A metal's count of O leaves out an added O₂. Its bond to O is broken or made if it passes that length by 0.15 Å on both sides. Coordinates are in Å from the middle of the defect's anions, or from the O that has most of a lone hole, as are a form's distances to the chosen site and to other forms. The film's change leaves out any atom that is added or taken out, with its bonds.", "film's_making": "The film is modelled by 7 cubic, periodic and stoichiometric cells of 150 atoms, with no surface and no hydrogen of their own. A learned potential cooled each from a melt, at 30 K/ps from 1,900 to 700 K, at no pressure. Most compositions were cooled more slowly, but those like this one then tend to crystallise. 1 more of this film's cells was dropped for beginning to crystallise. r²SCAN relaxed the cells to zero pressure, though a cube keeps a shear stress of about 1 GPa, and aged them: it put a vacancy (neutral, and +2) or a proton at each O, or a hydride beside each metal atom, relaxed, undid that and relaxed again, and kept any form that was over 0.04 eV lower with no O–O or metal–metal bond. A wider search can still find lower ones. A sputtered or ALD film isn't made so, and its structure may differ.", "known_errors": "At 30 sites of ten such defects in three compositions, r²SCAN's search was repeated with up to twice the starts and other random shakes. Of their 55 forms, 51 kept their energy within 0.05 eV. The other four differed by 0.3 to 0.5 eV (20 to 35% of r²SCAN's mean gap), two each way, so a search can miss a lower form. In cells four times as large, relaxed again in r²SCAN at the lower cutoff and with no new search, 55 formation energies moved by 0.13 eV, and 39 levels by 0.12 (root mean squares; both about 9% of that gap). Those of charged added O, of two holes and of two trapped electrons moved by up to 0.5. At the same structures, 16 r²SCAN levels differed in VASP by 0.04 eV, and 47 formation energies by 0.08 (root mean squares; 3 and 6% of that gap). From each method's conduction edge, 27 two-electron levels of added O, and of N, F or Cl in an O's place, lay on average 0.60 eV higher in r²SCAN than in the RPA with G₀W₀'s edge, and 0.42 higher in HSE06 (20 and 14% of G₀W₀'s gap). DD-PBE0's and HISS's differed from the RPA's by 2 and 4% of it (root mean squares).", "lab_check": "No energy or level of this defect in an amorphous film was compared with a measurement, so those and their trends with composition are unchecked. We found no sound measured energy of a peroxide of In, Ga or Zn. In crystals, the enthalpies of making Li₂O₂, SrO₂ and BaO₂ from their metals' oxides and O₂ were compared with measured ones, at 298 K and with r²SCAN's harmonic modes. HSE06's were too high by 0.29 eV for each added O (a root mean square; 49% of their size), which misses our bar of 0.2 eV, DD-PBE0's by 49%, HISS's by 41% and r²SCAN's by 27%. HSE06's changes between metals were off by 17% of the measured changes, within our bar of 50%. HSE06's gap of amorphous InGaZnO₄ is 21% under measured ones, and DD-PBE0's and HISS's are 8 to 9% over.", "cell": {"atoms": "Ga12 Zn60 O78", "side_Å": 12.24, "film's_density_g/cm³": 5.27}, "site": "cell 6, site 91, an O that was chosen at random, apart from its cell's others", "cell's_gap_eV": {"r²SCAN": 1.38, "HSE06": 2.57, "DD-PBE0": 3.63, "HISS": 3.46, "HSE06, relaxed": 2.59}, "calculated_static_permittivity_in_the_correction": 11.1, "charges": [{"charge": "0", "starting_structures": "45", "it_is": "a peroxide ion", "bonds": ["O–O at 1.498 Å"], "its_anions": [{"atom": "O", "its_metals_(and_how_many_O_each_has)": "Zn at 2.01 Å (4 O), Zn at 2.05 Å (5 O), Zn at 2.08 Å (4 O)", "Bader_charge_e": -0.75}, {"atom": "O", "its_metals_(and_how_many_O_each_has)": "Zn at 2.00 Å (4 O), Zn at 2.14 Å (5 O)", "Bader_charge_e": -0.68}], "from_the_chosen_site_Å": 3.71, "film's_change": {"furthest_move": "Zn by 0.43 Å", "bonds_broken": "1 Zn–O", "bonds_made": "1 Zn–O"}, "atoms_within_3.5_Å_xyz": "O -0.58 0.44 -0.17; O 0.58 -0.44 0.17; Zn 2.01 0.90 0.60; Zn -1.15 -0.15 -2.01; Zn -1.84 0.21 1.44; Zn -0.07 -2.45 0.46; Zn -0.40 2.49 0.14; O -1.39 -1.68 1.73; O 0.56 -0.96 -2.58; O 0.95 2.15 1.65; Zn 2.32 -0.44 -1.84; O 2.42 1.45 -1.19; O -1.64 2.48 1.54; O -2.91 -0.75 -1.66; O 1.80 -2.78 1.04", "its_own_atoms'_wavenumbers_cm⁻¹": [824, 473, 445, 364, 268, 244], "formation_energy_eV": {"r²SCAN": 0.51, "HSE06": 0.69, "DD-PBE0": 0.66, "HISS": 0.57, "HSE06, relaxed": 0.68}, "to_add_for_a_free_energy_eV": {"against": "0.2 bar of O₂"}}, {"charge": "−1", "starting_structures": "16, of which 14 spread the hole over many atoms and 1 trapped their charge on other atoms", "its_anions": [{"atom": "O", "its_metals_(and_how_many_O_each_has)": "Zn at 1.91 Å (4 O), Ga at 1.95 Å (5 O), Zn at 2.03 Å (5 O), Zn at 2.46 Å (5 O)", "Bader_charge_e": -1.13, "spin": 0.29}], "atoms_with_at_least_0.1_of_the_hole's_spin": [{"atom": "O", "its_metals_(and_how_many_O_each_has)": "Ga at 1.92 Å (5 O), Zn at 2.00 Å (4 O), Zn at 2.13 Å (5 O)", "Bader_charge_e": -1.03, "spin": 0.47, "is_the_defect's_own_atom": false}, {"atom": "O", "its_metals_(and_how_many_O_each_has)": "Zn at 1.91 Å (4 O), Ga at 1.95 Å (5 O), Zn at 2.03 Å (5 O), Zn at 2.46 Å (5 O)", "Bader_charge_e": -1.13, "spin": 0.29, "from_the_first_Å": 2.3, "is_the_defect's_own_atom": true}], "from_the_chosen_site_Å": 5.01, "film's_change": {"furthest_move": "O by 0.65 Å", "move_over_0.5_Å": "2 O", "bonds_broken": "1 Zn–O"}, "atoms_within_3.5_Å_xyz": "O 0.00 0.00 0.00; Zn -0.04 1.90 -0.13; Ga 1.03 -0.43 1.60; Zn -1.31 -1.55 0.01; O 0.62 -2.09 0.73; Zn 1.12 0.50 -2.14; O 2.24 0.93 1.21; O -2.02 1.92 -0.62; O -2.60 -0.68 1.25; O -0.68 0.10 -2.89; O -0.83 -2.41 -1.67; O -0.14 -0.29 3.08; O 2.54 -0.66 -1.66; O 1.08 2.44 -1.63; Zn 2.04 -2.32 -0.65; Zn -3.02 1.17 0.84; Zn -2.37 1.04 -2.31; Zn 3.47 0.11 0.01", "formation_energy_eV": {"r²SCAN": -0.04, "HSE06": 0.22, "DD-PBE0": -0.22, "HISS": -0.13, "HSE06, relaxed": 0.16}, "of_which_the_images'_correction_in_r²SCAN_eV": 0.13, "the_hole_as_it_relaxed_in_HSE06_directly,_with_that_method's_lengths_and_spins": {"its_anions": [{"atom": "O", "its_metals_(and_how_many_O_each_has)": "Ga at 1.96 Å (5 O), Zn at 1.99 Å (4 O), Zn at 2.04 Å (4 O), Zn at 2.29 Å (5 O)", "spin": 0.26}], "atoms_with_at_least_0.1_of_the_hole's_spin": [{"atom": "O", "its_metals_(and_how_many_O_each_has)": "Ga at 1.90 Å (5 O), Zn at 2.05 Å (4 O), Zn at 2.08 Å (5 O)", "spin": 0.63, "is_the_defect's_own_atom": false}, {"atom": "O", "its_metals_(and_how_many_O_each_has)": "Ga at 1.96 Å (5 O), Zn at 1.99 Å (4 O), Zn at 2.04 Å (4 O), Zn at 2.29 Å (5 O)", "spin": 0.26, "from_the_first_Å": 2.33, "is_the_defect's_own_atom": true}], "from_the_chosen_site_Å": 4.57, "from_the_other_charges'_forms_Å": {"0": 1.5, "−2": 0.1}, "film's_change": {"furthest_move": "O by 1.12 Å", "move_over_0.5_Å": "3 O and 4 Zn", "bonds_broken": "5 Zn–O", "bonds_made": "4 Zn–O"}, "formation_energy_eV": {"HSE06, relaxed": 0.16}, "notes": ["This is from a second start. From the first, which isn't counted, the hole went to an O 8.1 Å away, where it lies 0.25 eV lower."]}}, {"charge": "−2", "starting_structures": "39", "it_is": "an oxide ion", "its_anions": [{"atom": "O", "its_metals_(and_how_many_O_each_has)": "Ga at 1.94 Å (5 O), Zn at 1.94 Å (4 O), Zn at 1.96 Å (4 O), Zn at 2.27 Å (5 O)", "Bader_charge_e": -1.32}], "from_the_chosen_site_Å": 4.48, "film's_change": {"furthest_move": "O by 1.18 Å", "move_over_0.5_Å": "4 O and 4 Zn", "bonds_broken": "5 Zn–O", "bonds_made": "4 Zn–O"}, "atoms_within_3.5_Å_xyz": "O 0.00 0.00 0.00; Ga 1.19 -0.82 1.29; Zn 1.07 1.62 -0.16; Zn -1.81 0.63 0.40; Zn -0.95 -2.06 -0.17; O 2.47 0.57 0.85; O 0.91 -2.48 0.48; O -2.28 -1.12 1.01; Zn 1.43 0.22 -2.56; O 0.11 -0.68 2.86; O -0.07 2.91 0.83; O -2.35 1.75 -1.04; O -0.44 -0.18 -3.15; O 1.44 2.14 -1.95; O -0.51 -2.74 -1.95; O -2.18 1.31 2.35; Zn -1.87 -0.65 2.85", "its_own_atoms'_wavenumbers_cm⁻¹": [543, 495, 308], "formation_energy_eV": {"r²SCAN": -1.31, "HSE06": -1.61, "DD-PBE0": -2.53, "HISS": -2.5, "HSE06, relaxed": -1.63}, "of_which_the_images'_correction_in_r²SCAN_eV": 0.41, "to_add_for_a_free_energy_eV": {"against": "0.2 bar of O₂"}}], "between_the_charges'_forms_in_r²SCAN_Å": {"0 and −1": 1.7, "0 and −2": 1.4, "−1 and −2": 0.6}, "levels_from_the_conduction_edge_eV": {"(0/−2)": {"r²SCAN": -0.91, "HSE06": -1.15, "DD-PBE0": -1.6, "HISS": -1.54, "HSE06, relaxed": -1.16}, "(0/−1)": {"r²SCAN": -0.55, "HSE06": -0.48, "DD-PBE0": -0.88, "HISS": -0.7, "HSE06, relaxed": -0.52}, "(−1/−2)": {"r²SCAN": -1.27, "HSE06": -1.82, "DD-PBE0": -2.31, "HISS": -2.37, "HSE06, relaxed": -1.79}}, "those_levels_over_the_valence_edge_eV": {"(0/−2)": {"r²SCAN": 0.46, "HSE06": 1.42, "DD-PBE0": 2.03, "HISS": 1.93, "HSE06, relaxed": 1.43}, "(0/−1)": {"r²SCAN": 0.82, "HSE06": 2.09, "DD-PBE0": 2.75, "HISS": 2.77, "HSE06, relaxed": 2.07}, "(−1/−2)": {"r²SCAN": 0.1, "HSE06": 0.74, "DD-PBE0": 1.32, "HISS": 1.09, "HSE06, relaxed": 0.79}}, "correlation_energy_U,_the_second_electron's_level_less_the_first's_eV": {"r²SCAN": -0.72, "HSE06": -1.35, "DD-PBE0": -1.43, "HISS": -1.68, "HSE06, relaxed": -1.28}, "stablest_of_these_charges_at_the_conduction_edge,_before_any_hop": {"r²SCAN": "−2", "HSE06": "−2", "DD-PBE0": "−2", "HISS": "−2", "HSE06, relaxed": "−2"}, "those_methods_agree_on_it": true, "notes": ["At charge −2, this is the form into which it settled while its hops were searched, 0.04 eV under the first search's lowest in r²SCAN.", "At charge −2, the film doesn't go back once the defect is undone, but in r²SCAN stays 0.44 eV over where it began.", "At charge −1, r²SCAN's search also reached a form that is 0.27 eV lower, but isn't counted, as it traps its charge on other atoms.", "At charge −1, r²SCAN's search also reached a form that is 0.29 eV lower, but isn't counted, as it spreads its hole over many atoms."], "note_on_the_runs": "A run of rough relaxations has up to four, with the time of all and the steps of the longest.", "run_times": ["rough r²SCAN relaxations of a search, in our DFT code, 45 runs (150 to 151 atoms): 62 to 1,073 s each on 4 vCPUs (AMD EPYC, Intel Xeon).", "relaxations with a learned potential, and not DFT, 2 runs (151 atoms): 5 to 7 s each on one shared H100.", "r²SCAN relaxation and single point, in our DFT code, 7 runs (150 to 151 atoms): 151 to 641 s each on 8 vCPUs (AMD EPYC, AMD EPYC 9755, Intel Xeon).", "single points in HSE06, DD-PBE0, HISS, with the search for lower states, in our DFT code, 5 runs (150 to 151 atoms): 34 to 105 s each on one H100.", "HSE06 relaxation and single point, in our DFT code, 9 runs (150 to 151 atoms): 18 to 69 s each on one H100.", "r²SCAN force constants by finite differences, in our DFT code, 4 runs (150 to 151 atoms): 116 to 400 s each on 8 vCPUs (AMD EPYC, AMD EPYC 9755).", "the molecule O₂ in each method, in our DFT code (2 atoms): 270 s on 8 vCPUs (AMD EPYC).", "single points in r²SCAN, HSE06, DD-PBE0, HISS, with the search for lower states, in our DFT code (150 atoms): 99 s on one H100.", "single points in HSE06, with the search for lower states, in our DFT code (150 atoms): 33 s on one H100."]}